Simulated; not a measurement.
{"formula": "NbPd2Zn3", "space_group": "P4/mmm", "property": "relaxed structure and formation energy", "method": {"name": "r²SCAN", "program": "dft", "known_error": "On alloys and other crystals with few anions or none in our tests, it missed measured formation enthalpies by 0.05 eV per atom and volumes by 1.5% on average. Its competing phases and elements may have used any of our builds. Put on one zero, their energies agreed within 0.13 meV per atom in nine of ten, but about one magnetic run in fifty ended in another state."}, "notes": ["A learned potential took the relaxation's first steps, and DFT finished it. No distortion of lower symmetry was looked for, except any that an order of spins or orbitals brings, so the crystal may be unstable against one.", "The hull is built from a list of measured and predicted phases of these elements, in the same method. Most of those were relaxed by a learned potential and then loosely by DFT, which in a few left the potential's cell as it was.", "In our tests the cohesive energies of 22 transition metals missed by 0.4 eV per atom on average, and a compound carries its elements' errors in proportion.", "The states at the Fermi level are averaged over about 0.1 eV.", "A label such as Zn1 counts that element's sites, in the structure's order.", "The formation energy is relative to bcc Nb, fcc Pd (ferromagnetic in r²SCAN, unlike the real metal; the moments lower that metal by about 10 meV per Pd atom) and hcp Zn.", "Our list of phases has no other structure of this formula, so none was compared."], "structure": {"cell": {"a": 2.898, "c": 10.431}, "sites": [["Nb", "1a", 0, 0, 0], ["Pd", "2g", 0, 0, 0.3433], ["Zn", "1d", 0.5, 0.5, 0.5], ["Zn", "2h", 0.5, 0.5, 0.1847]], "relaxed_in": "r²SCAN", "before_relaxation": {"source": "a calculated one from the Alexandria database", "space_group": "P4/mmm", "cell": {"a": 2.972, "c": 10.214}, "sites": [["Nb", "1a", 0, 0, 0], ["Pd", "2g", 0, 0, 0.3432], ["Zn", "1d", 0.5, 0.5, 0.5], ["Zn", "2h", 0.5, 0.5, 0.1846]]}}, "values": {"formation_energy_eV_per_atom": -0.411, "energy_above_hull_meV_per_atom": 50, "cohesive_energy_eV_per_atom": 3.59, "band_gap_eV": 0.0, "states_at_fermi_level_per_eV_per_atom": 0.28, "unenhanced_sommerfeld_coefficient_mJ_per_K2_per_mol_of_atoms": 0.66, "density_g_per_cm3": 9.52, "volume_Å3_per_atom": 14.6, "magnetic_order": "none", "dimensions_of_bonding": 3, "is_polar": false, "nearest_neighbours_Å": {"Pd–Zn": 2.62, "Nb–Zn": 2.81}, "neighbours": {"Nb": "8 Zn at 2.81 Å and 4 Nb at 2.90 Å [cuboctahedron]", "Pd": "8 Zn (4 at 2.62 and 4 at 2.63 Å) and 4 Pd at 2.90 Å", "Zn1": "8 Pd at 2.62 Å and 4 Zn at 2.90 Å", "Zn2": "4 Pd at 2.63 Å, 4 Nb at 2.81 Å and 4 Zn at 2.90 Å"}, "shortest_distances_of_other_pairs_Å": {"Nb–Pd": 3.58}, "lowest_mixture_of_other_formulas": [{"formula": "PdZn", "space_group": "P4/mmm", "share_of_atoms": 0.664, "formation_energy_eV_per_atom": -0.596, "structure_is_from": "the Materials Project"}, {"formula": "Nb6Zn7", "space_group": "R-3m", "share_of_atoms": 0.312, "formation_energy_eV_per_atom": -0.204, "structure_is_from": "the Materials Project"}, {"formula": "Nb15Pd", "space_group": "Pm-3m", "share_of_atoms": 0.024, "formation_energy_eV_per_atom": -0.062, "structure_is_from": "our own calculations"}], "energy_above_that_mixture_meV_per_atom": 50}, "notes_on_the_results": {"notes": ["No lower state came from starting with parallel or opposed spins."]}, "run_times": {"relaxation_and_ground_state": ["The learned potential PET-MAD, first guess at the structure, which DFT may not use (6 atoms): 15 s on 4 vCPUs (AMD EPYC).", "r²SCAN single point, 11 runs: from 7 s (6 atoms, 392 k-points, light settings) to 23 s (12 atoms, 200 k-points, spin-polarised, light settings) on 4 vCPUs (AMD EPYC), summing to 2.4 min.", "r²SCAN relaxation (6 atoms, 486 k-points, 7 steps): 18 s on 4 vCPUs (AMD EPYC).", "r²SCAN single point with band energies (6 atoms, 484 k-points, bands at 241 k-points): 11 s on 4 vCPUs (AMD EPYC).", "Together these used 12 vCPU-minutes."]}}